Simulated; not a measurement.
{"material": "amorphous As₄₄Si₂₀Se₃₆", "nominal_atomic_percent": {"As": 44.0, "Se": 36.0, "Si": 20.0}, "how_its_cells_were_made": "A learned potential (a NEP) cooled 6 melts of about 100 atoms (starting temperature 1200 K) at 0.7 K/ps, under 0.3 GPa, and another, PET-MAD, annealed them. VASP, in r²SCAN+rVV10 without spin, then relaxed each glass's atoms and volume at 0 K. The melts were cooled under a load, which was chosen to bring six trial glasses near their measured densities. So fast a quench leaves more disorder than a real glass has, and the composition may really crystallise or unmix.", "cell": "Number 4 of 6. One cell's values scatter about the glass's.", "atoms_in_the_cell": {"As": 44, "Se": 36, "Si": 20}, "structure": {"method": "A learned potential's quench, last relaxed in r²SCAN+rVV10 by our DFT code.", "cubic_cell_side_angstrom": 14.153, "positions_angstrom": {"As": [[8.88, 12.18, 1.15], [7.5, 11.49, 5.3], [8.21, 9.26, 6.14], [6.55, 8.28, 4.52], [3.7, 11.04, 13.17], [4.25, 10.43, 9.85], [9.32, 5.65, 10.09], [12.4, 3.64, 6.23], [10.38, 9.11, 10.74], [10.73, 11.28, 4.37], [0.95, 7.93, 2.68], [3.55, 10.42, 6.02], [5.82, 12.32, 12.85], [4.75, 8.3, 6.29], [8.75, 7.9, 9.29], [2.46, 11.7, 11.09], [3.37, 7.71, 3.4], [9.3, 13.24, 4.99], [4.02, 2.83, 4.18], [13.4, 10.31, 9.9], [9.8, 12.77, 10.79], [0.6, 4.48, 0.46], [12.66, 12.94, 0.87], [5.02, 9.31, 11.93], [12.56, 6.37, 9.28], [0.18, 6.18, 12.83], [5.51, 11.79, 6.79], [11.7, 2.56, 8.35], [0.95, 8.11, 0.18], [10.35, 6.5, 8.01], [2.93, 5.09, 0.94], [6.29, 9.61, 7.81], [5.91, 1.3, 4.75], [12.19, 11.1, 13.4], [3.6, 7.28, 11.85], [5.57, 4.79, 3.91], [5.0, 4.27, 14.01], [4.86, 7.9, 1.46], [12.26, 0.33, 7.29], [5.59, 5.88, 12.19], [12.11, 1.43, 5.09], [10.03, 13.41, 7.41], [11.93, 6.58, 13.3], [9.75, 11.46, 13.05]], "Se": [[7.74, 11.83, 9.64], [3.88, 1.88, 1.96], [9.14, 0.75, 11.59], [0.38, 11.71, 8.26], [1.05, 13.98, 3.12], [6.56, 2.84, 10.44], [9.14, 3.35, 4.7], [12.25, 3.0, 12.02], [12.9, 12.14, 4.92], [6.21, 2.3, 6.91], [11.05, 3.98, 1.58], [5.26, 0.46, 13.23], [10.97, 0.46, 0.49], [8.93, 9.29, 12.69], [11.84, 9.64, 1.21], [3.19, 2.88, 11.35], [0.77, 2.07, 14.07], [8.03, 6.13, 1.77], [1.88, 7.8, 8.8], [0.87, 3.97, 9.17], [9.29, 2.37, 8.22], [8.18, 9.94, 1.88], [10.81, 11.11, 7.79], [7.56, 5.77, 7.17], [7.6, 2.28, 1.59], [0.96, 9.9, 11.57], [4.51, 14.0, 9.59], [1.49, 1.42, 6.58], [12.53, 13.55, 11.37], [1.15, 10.36, 2.8], [8.92, 4.1, 12.93], [4.73, 11.47, 2.55], [4.44, 5.34, 8.57], [0.57, 3.3, 3.41], [1.74, 5.25, 6.04], [13.2, 8.72, 6.42]], "Si": [[7.14, 3.03, 3.7], [8.1, 3.67, 6.72], [6.56, 10.41, 3.4], [11.13, 4.36, 13.46], [2.18, 5.61, 8.25], [0.27, 1.37, 4.63], [11.31, 0.92, 12.4], [4.81, 4.32, 10.59], [5.76, 5.64, 1.69], [3.25, 10.08, 3.67], [11.17, 6.89, 11.07], [5.68, 12.23, 10.47], [1.6, 1.78, 2.02], [12.9, 10.94, 6.86], [4.93, 1.42, 11.18], [13.77, 8.25, 8.63], [3.11, 7.21, 14.15], [11.06, 11.61, 2.03], [0.55, 3.5, 6.96], [8.83, 4.12, 1.05]]}}, "density": {"method": "The volume that VASP's r²SCAN+rVV10 gave after the learned potential's quench.", "known_error": "It was about 4% under the measured density in 32 chalcogenide glasses and films.", "g_per_cm3": 3.93}, "thermal_conductivity": {"method": "Calculated by the harmonic theory of Allen and Feldman, in r²SCAN+rVV10 without spin, by our plane-wave PAW DFT code. That relaxed the cell's atoms again at its volume, to 0.003 eV/Å, and found its force constants by perturbation theory, at 300 eV and Γ. They were interpolated to 4×4×4 wavevectors, with the long-ranged forces of the Born charges. A mode's diffusivity sums its couplings to the others by the heat flux, and we gave that sum's delta function a Gaussian's standard deviation of 0.5 meV, which is four spacings of the lower half of the modes. The modes have Bose–Einstein statistics, and the structure is frozen at every temperature. Anharmonicity, the long free paths of sound waves, any electrons' heat and a film's interfaces are left out.", "known_error": "It usually reads low, and it failed its check on changes. For about 35 chalcogenide glasses and films at room temperature, it gave a median of about 0.75 of the measured value, and 0.6 to 1.15 for eight in ten. Most bulk selenides read about 0.7, as did Ge₂Sb₂Te₅, the best-measured film, while one laboratory's films and two Te-rich glasses mostly read high. It followed the changes among bulk Ge–Ga–Se glasses, but among like tellurides it did worse than assuming none. Other temperatures are unchecked, and many such glasses soften or crystallise below 600 K.", "at_300_k_w_per_m_k": 0.141, "along_x_y_and_z_at_300_k_w_per_m_k": [0.146, 0.138, 0.139], "by_temperature_w_per_m_k": {"100 K": 0.123, "150 K": 0.132, "200 K": 0.137, "250 K": 0.139, "300 K": 0.141, "400 K": 0.143, "500 K": 0.144, "600 K": 0.144}}, "dielectric_response": {"method": "Perturbation theory in r²SCAN+rVV10 by our DFT code, on one shifted k-point, with the ions' part from the harmonic modes at Γ. One soft mode can dominate that part in a cell.", "known_error": "These weren't checked against measurements, and defect levels in a quenched cell's gap can inflate them. In 99 chalcogenide cells the electronic constant was a median 6% above that of a method in VASP, and the static one 9%. In this cell, the program warned that the k-points may be too few for this response.", "electronic_dielectric_constant": 7.54, "static_dielectric_constant": 10.3, "mean_born_charges_e": {"As": 0.19, "Se": -1.39, "Si": 2.08}}, "run_times": ["r²SCAN+rVV10 relaxation, perturbation theory with a field and Allen–Feldman sums in our DFT code (100 atoms): 810 s on 16 vCPUs (AMD EPYC)."]}